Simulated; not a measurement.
{"formula": "BaAg2BiP", "space_group": "P4/nmm", "property": "surface energy and work function", "of": {"face": "(1 1 2)", "termination": "P, with Ag at 0.26 Å beneath it as cut"}, "method": {"name": "r²SCAN+rVV10 on a slab", "program": "dft", "known_error": "In our r²SCAN tests, work functions were 0.2 eV too low on average and up to 0.7 (37 faces of 16 crystals), and five elements' mean surface energies within 21% of measurement; compounds' are untested."}, "notes": ["The surface stress is rough: in our test on one face of a metal, it went from 0.8 to 1.9 N/m with the mesh and the thickness.", "The slab is bare and stoichiometric. A learned potential (PET-OMat) chose its cut and starting positions, from which r²SCAN+rVV10 relaxed it. A reconstruction may have been missed, and no other thickness was tried.", "The values leave out spin–orbit coupling."], "values": {"surface_energy_J_per_m2": 0.68, "work_function_eV": 3.83, "tensile_surface_stress_averaged_over_directions_N_per_m": 0.7, "outer_atoms_move_out_from_slab_middle_A": {"P": -0.22}}, "structure": {"origin_choice": 2, "cell": {"a": 4.65, "c": 11.474}, "sites": [["Ba", "2c", 0.25, 0.25, 0.2159], ["Ag", "2a", 0.75, 0.25, 0], ["Ag", "2c", 0.25, 0.25, 0.6659], ["Bi", "2b", 0.75, 0.25, 0.5], ["P", "2c", 0.25, 0.25, 0.8797]], "relaxed_in": "r²SCAN+rVV10", "starting_structure": "a calculated one from the Open Quantum Materials Database", "slab": {"atoms": 40, "thickness_A": 11.4, "surface_cell": {"a": 6.58, "b": 13.22, "gamma": 90.0}}}, "ground_state": {"method": "r²SCAN+rVV10", "program": "dft", "energy_above_hull_meV_per_atom": 37, "magnetic_order": "none"}, "notes_on_the_results": {"notes": ["The cut breaks 9.2 Ba–Ag (3.40 to 3.56 Å), 4.6 Ag–Bi (3.00 Å), 4.6 Ag–P (2.70 Å), 4.6 Ba–Bi (4.00 Å), 4.6 Ba–P (3.47 Å), 2.3 Ag–Ag (3.29 Å) and 2.3 Bi–Bi (3.29 Å) bonds per nm², besides 2.3 Ba–P (3.86 Å) contacts, for the two new faces together."]}, "run_times": {"this_property": ["The learned potential PET-OMat, first guess at the structure, which DFT may not use (10 atoms): 8 s on 4 vCPUs (AMD EPYC).", "The learned potential PET-OMat, screening and relaxations of candidate slabs, 3 runs (at most 112 atoms): from 30 s (1 face) to 4.7 min (13 faces) on 16 vCPUs, summing to 5.8 min.", "r²SCAN+rVV10 relaxation in a fixed cell, 4 runs (cell with vacuum): from 28 s (20 atoms, 36 k-points, 5 steps) to 81 s (30 atoms, 32 k-points, 6 steps) on 16 vCPUs, summing to 3.5 min.", "r²SCAN+rVV10 single point, 8 runs: from 17 s (10 atoms, 840 k-points) to 49 s (20 atoms, 72 k-points, cell with vacuum) on 16 vCPUs, summing to 4.4 min.", "Together these used 3.7 vCPU-hours.", "These runs were for 4 cuts of its faces together."]}}